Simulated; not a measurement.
{"formula": "Mg3(SO4)2(OH)2", "space_group": "P4_32_12", "property": "band gap", "method": {"name": "HSE06, without phonons or spin–orbit coupling, but for the values that name the coupling", "program": "dft"}, "caution": "The crystal's structure or ground state is in some doubt; see the notes after the results.", "structure": {"cell": {"a": 7.457, "c": 12.91}, "sites": [["Mg", "4a", 0.1236, 0.1236, 0], ["Mg", "8b", 0.1018, 0.3564, 0.7563], ["H", "8b", 0.1023, 0.821, 0.3592], ["S", "8b", 0.0023, 0.7494, 0.8726], ["O", "8b", 0.0115, 0.7426, 0.3876], ["O", "8b", 0.1082, 0.1388, 0.3052], ["O", "8b", 0.1108, 0.3579, 0.4413], ["O", "8b", 0.118, 0.6276, 0.8101], ["O", "8b", 0.1243, 0.8666, 0.9336]], "relaxed_in": "r²SCAN", "starting_structure": "a measured one from the Crystallography Open Database"}, "values": {"band_gap_eV": 7.77, "gap_type": "indirect", "valence_top_at": "M", "conduction_bottom_at": "Γ", "least_direct_gap_eV": 7.84, "least_direct_gap_at": "Γ", "band_gap_with_spin_orbit_eV": 7.77}, "ground_state": {"method": "r²SCAN", "program": "dft", "energy_above_hull_meV_per_atom": 0, "band_gap_eV": 6.56, "magnetic_order": "none"}, "notes_on_the_results": {"notes": ["Spin–orbit coupling doesn't change the gap in r²SCAN on this structure, and so is taken not to change HSE06's.", "The remaining notes are on the crystal's structure and ground state.", "Learned potentials relaxed some other structures of this formula and put them higher, and DFT didn't calculate them, so one may still be lower."], "on_the_method": {"known_error": "In our tests on 19 crystals other than halides to which it gave over 6 eV, HSE06 missed the measured gap, mostly an edge of absorption, by 0.65 eV on average, and was usually too narrow."}}, "run_times": {"this_property": ["HSE06 single point with band energies (68 atoms, 8 k-points, bands at 3 k-points): 59 s on 16 vCPUs (AMD EPYC).", "r²SCAN+SOC single point with band energies (68 atoms, 18 k-points, with a search for the band edges over many further k-points): 5.3 min on 16 vCPUs (AMD EPYC).", "Together these used 1.7 vCPU-hours.", "Of these, the runs added for a study of the band edges with spin–orbit coupling (methods run: r²SCAN+SOC) used 85 vCPU-minutes.", "A calculation may also rest on runs that weren't added for it."]}}